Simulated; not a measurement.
{"formula": "Sc6Si2TeSe3", "space_group": "C2/m", "property": "Bader charges", "method": {"name": "r²SCAN, with Bader's analysis of the density", "program": "our DFT code", "known_error": "In our tests on over 100 crystals, our DFT code's and VASP's mean charges of an element differed by 0.01 e in the median, and by about 0.3 e at most, in perchlorates, where our DFT code's match a calculation with all the electrons."}, "notes": ["Sites are numbered by element in the order of the structure's list, and are given only where an element's atoms differ by 0.05 e or more.", "A Bader charge is not an oxidation state: in a salt it's usually smaller, and in an alloy it also counts how the atoms share the space.", "Our own script averages the atoms' charges, and gives any maximum of the density on a bond between two like atoms of a non-metal or metalloid to those atoms.", "Electrons between the atoms, as in an electride, count as an atom's unless the density has a maximum there.", "The values leave out spin–orbit coupling."], "values": {"mean_charges_e": {"Sc": 1.6, "Si": -1.97, "Te": -1.33, "Se": -1.45}, "charges_of_unlike_sites_e": {"Se1": -1.5, "Se2": -1.43}, "mean_basin_volumes_Å3": {"Sc": 11.6, "Si": 30.7, "Te": 34.7, "Se": 30.4}}, "structure": {"cell": {"a": 17.109, "b": 3.904, "c": 7.916, "beta": 103.35}, "sites": [["Sc", "4i", 0.1707, 0, 0.5774], ["Sc", "4i", 0.1744, 0, 0.1096], ["Sc", "4i", 0.4901, 0, 0.7265], ["Si", "4i", 0.3318, 0, 0.662], ["Te", "2a", 0, 0, 0], ["Se", "2c", 0, 0, 0.5], ["Se", "4i", 0.3373, 0, 0.1633]], "relaxed_in": "r²SCAN", "starting_structure": "a calculated one from the Alexandria database"}, "ground_state": {"method": "r²SCAN", "program": "our DFT code", "energy_above_hull_meV_per_atom": 33, "magnetic_order": "none"}, "run_times": {"this_property": ["Our DFT code, r²SCAN single point with Bader charges (12 atoms, 405 k-points): 19 s on 16 vCPUs (AMD EPYC)."]}}